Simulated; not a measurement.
{"material": "amorphous Si₀.₉Sc₀.₁O₁.₉₅ on GaN", "family": "amorphous insulators on GaN and silicon carbide", "design": {"channel": "GaN", "host": "Si", "guest": "Sc", "share": 0.1, "nitrogen": 0}, "what": "one cell of amorphous Si₀.₉Sc₀.₁O₁.₉₅", "formula": "Sc4O76Si35", "method": "Quenched from the melt with the learned potential PET-MAD, which also gave the vibrations, and relaxed with its cell in r²SCAN (our DFT code). The gap with vibrations is from one snapshot, so its difference from the gap at rest is noisy. A gap is at Γ. It passes over one filled level for every 20 anions, and up to as many empty ones that are spread over fewer than ten atoms. The optical permittivity is from r²SCAN in VASP.", "check_against_measurements": {"summary": "Barriers for holes were compared with 18 photoemission values from three groups, mostly of simple oxides on GaN. A change of insulator within one group's values was 0.63 eV off, against 1.03 eV for predicting no change, but among the metal oxides alone it was hardly better than predicting no change. Barriers for electrons failed the same check (1.6 eV off, no better than no change), and oxynitrides, the interface's own dipole and the other properties are unchecked.", "properties": {"barrier for holes": {"bar": "missed, with an error in a change of 0.63 eV, where 0.5 was allowed and predicting no change gives 1.03", "least_change_taken_as_resolved": "0.65 eV"}}, "failed": {"barrier for electrons": "an error in a change of 1.63 eV, against a bar of 0.50 and 1.60 for predicting no change"}}, "known_limit": "Against 12 measured cases on GaN and SiC, ten of this method's conduction edges were within about 0.8 eV, as often high as low. MgO's was about 3 eV too low, and that of an oxide of Al and Ti 1.5 eV too high. So a change in the barrier for electrons between insulators was no better than predicting none.", "caveats": ["By our own rule, a cell is partly crystallised if its cations' strongest Bragg peak is over half a perfect crystal's. Glassy ones have 0.15 to 0.4 of it, and some lie between.", "The hybrid's gaps of these glasses can miss those of real films by about 2 eV either way. Silica's is 9.9 eV against a measured 8.9 (Afanas'ev and Stesmans, 2000), and MgO's barriers on GaN are 2.3 eV for holes and 0.1 for electrons, against a measured 1.2 and 2.8 (Supardan and colleagues, 2019)."], "quench_ps": 13.8, "partly_crystallised": false, "density_g_cm3": 2.362, "optical_permittivity_zz": 2.296, "gap_ev": {"r2scan": 5.783, "hse06": 6.64, "dielectric_dependent_pbe0": 9.302, "dielectric_dependent_pbe0_with_vibrations": 9.036}, "cations": {"Sc": {"anions_around": 6.0, "median_bond_angstrom": 2.147}, "Si": {"anions_around": 4.029, "median_bond_angstrom": 1.623}}, "largest_force_left_ev_angstrom": 0.032, "structure_from_learned_potential": {"lattice_angstrom": [[11.887, 0.0, 0.0], [0.0, 11.887, 0.0], [0.0, 0.0, 11.887]], "sites_fractional": [["Si", 0.9651, 0.576, 0.5726], ["O", 0.481, 0.1801, 0.9771], ["O", 0.9046, 0.7465, 0.3365], ["O", 0.4654, 0.627, 0.562], ["O", 0.3226, 0.4675, 0.5261], ["O", 0.802, 0.8, 0.752], ["Si", 0.1473, 0.7602, 0.5207], ["Sc", 0.7065, 0.2774, 0.2137], ["O", 0.0088, 0.3053, 0.7007], ["Si", 0.7709, 0.2279, 0.4958], ["O", 0.3241, 0.5563, 0.9317], ["O", 0.0502, 0.2538, 0.4774], ["Si", 0.3512, 0.2158, 0.9849], ["Si", 0.4679, 0.8821, 0.7893], ["O", 0.385, 0.0977, 0.2894], ["O", 0.7398, 0.4035, 0.8998], ["O", 0.677, 0.6109, 0.8372], ["Si", 0.2549, 0.8551, 0.9182], ["O", 0.8468, 0.1697, 0.7541], ["O", 0.3473, 0.9773, 0.535], ["Si", 0.4666, 0.4353, 0.237], ["Si", 0.8736, 0.7479, 0.9797], ["O", 0.5606, 0.926, 0.2129], ["O", 0.0689, 0.8543, 0.2003], ["Si", 0.8004, 0.3148, 0.9856], ["Si", 0.2483, 0.6048, 0.8315], ["O", 0.9213, 0.6382, 0.9134], ["O", 0.7035, 0.2677, 0.3867], ["O", 0.9569, 0.8548, 0.953], ["O", 0.7588, 0.9399, 0.1387], ["O", 0.5376, 0.0557, 0.4734], ["O", 0.8048, 0.5661, 0.2618], ["O", 0.3066, 0.214, 0.1125], ["O", 0.4791, 0.3036, 0.466], ["Si", 0.2203, 0.9961, 0.5778], ["Si", 0.3352, 0.5889, 0.5793], ["O", 0.2032, 0.0318, 0.1555], ["O", 0.1116, 0.7989, 0.3977], ["O", 0.2922, 0.8642, 0.2602], ["Si", 0.3606, 0.3629, 0.4485], ["Si", 0.4063, 0.46, 0.981], ["O", 0.8567, 0.3248, 0.5384], ["Si", 0.2732, 0.1323, 0.2178], ["O", 0.7042, 0.214, 0.0091], ["O", 0.3007, 0.5776, 0.7108], ["O", 0.8424, 0.112, 0.4727], ["Si", 0.6065, 0.1412, 0.9423], ["Sc", 0.527, 0.1853, 0.3643], ["O", 0.0316, 0.461, 0.5458], ["O", 0.7296, 0.0019, 0.7017], ["Sc", 0.4353, 0.9011, 0.3261], ["Si", 0.5827, 0.6681, 0.3004], ["Si", 0.1774, 0.0833, 0.8234], ["Si", 0.6824, 0.745, 0.8043], ["O", 0.9177, 0.2844, 0.92], ["Si", 0.6632, 0.5121, 0.9278], ["O", 0.6305, 0.7317, 0.6732], ["O", 0.4959, 0.9865, 0.7026], ["Si", 0.9572, 0.2295, 0.802], ["Si", 0.8433, 0.9812, 0.4371], ["Si", 0.0163, 0.8764, 0.8326], ["O", 0.4143, 0.4701, 0.1154], ["Si", 0.0024, 0.6282, 0.8057], ["O", 0.1462, 0.9415, 0.8632], ["O", 0.6565, 0.1195, 0.2409], ["O", 0.0473, 0.6824, 0.5656], ["O", 0.0585, 0.1429, 0.836], ["O", 0.4768, 0.743, 0.324], ["O", 0.9551, 0.9563, 0.363], ["O", 0.5732, 0.8244, 0.8567], ["O", 0.8637, 0.7065, 0.1078], ["O", 0.6846, 0.6828, 0.3943], ["O", 0.3465, 0.344, 0.94], ["O", 0.6281, 0.1699, 0.8103], ["O", 0.1622, 0.8741, 0.5965], ["O", 0.5468, 0.5369, 0.2828], ["Si", 0.8157, 0.6483, 0.3734], ["O", 0.3708, 0.9162, 0.8813], ["O", 0.532, 0.4748, 0.9306], ["Si", 0.1973, 0.8969, 0.1723], ["O", 0.1182, 0.5614, 0.8337], ["O", 0.5446, 0.3229, 0.2264], ["O", 0.1778, 0.1923, 0.297], ["O", 0.7336, 0.9494, 0.3633], ["O", 0.2282, 0.8447, 0.0475], ["O", 0.9498, 0.9546, 0.7449], ["O", 0.8614, 0.5888, 0.4864], ["O", 0.2203, 0.0641, 0.6974], ["O", 0.4203, 0.7853, 0.7058], ["O", 0.6884, 0.2007, 0.602], ["O", 0.6501, 0.7068, 0.1808], ["O", 0.2702, 0.1356, 0.9049], ["O", 0.2671, 0.2681, 0.4798], ["Si", 0.1639, 0.1965, 0.4319], ["Si", 0.8307, 0.9136, 0.6836], ["O", 0.042, 0.7571, 0.7769], ["O", 0.8211, 0.3479, 0.1141], ["O", 0.5172, 0.849, 0.5224], ["O", 0.1586, 0.0694, 0.4835], ["Si", 0.7198, 0.1377, 0.7171], ["O", 0.9305, 0.5726, 0.705], ["Si", 0.5133, 0.7429, 0.611], ["Si", 0.6829, 0.9861, 0.2409], ["Si", 0.0064, 0.8371, 0.3211], ["Sc", 0.6376, 0.8749, 0.051], ["O", 0.7086, 0.5481, 0.0516], ["O", 0.6133, 0.0109, 0.9674], ["O", 0.2603, 0.6863, 0.5202], ["O", 0.8508, 0.9017, 0.5498], ["Si", 0.9886, 0.3336, 0.567], ["O", 0.7443, 0.7775, 0.9455], ["O", 0.2452, 0.7393, 0.8546], ["Si", 0.7597, 0.627, 0.1479], ["Si", 0.4816, 0.9764, 0.5649], ["O", 0.3594, 0.4093, 0.3182]]}, "structure_after_r2scan": {"lattice_angstrom": [[11.811, -0.19, -0.006], [-0.19, 12.028, 0.152], [-0.006, 0.152, 11.775]], "sites_fractional": [["Si", 0.9622, 0.5747, 0.577], ["O", 0.4844, 0.1882, 0.9714], ["O", 0.8997, 0.7465, 0.3398], ["O", 0.4606, 0.6319, 0.5645], ["O", 0.3248, 0.4668, 0.5258], ["O", 0.8043, 0.7978, 0.7507], ["Si", 0.1464, 0.7609, 0.5225], ["Sc", 0.7083, 0.2785, 0.2075], ["O", 0.0196, 0.3014, 0.6971], ["Si", 0.7772, 0.2235, 0.4907], ["O", 0.3276, 0.5547, 0.928], ["O", 0.056, 0.2635, 0.4709], ["Si", 0.3533, 0.2161, 0.9831], ["Si", 0.4692, 0.8826, 0.7898], ["O", 0.3871, 0.0973, 0.2927], ["O", 0.745, 0.4109, 0.8986], ["O", 0.674, 0.614, 0.8369], ["Si", 0.2561, 0.8536, 0.9198], ["O", 0.8534, 0.1646, 0.7502], ["O", 0.3454, 0.9883, 0.5348], ["Si", 0.4662, 0.4334, 0.2362], ["Si", 0.8718, 0.7466, 0.9815], ["O", 0.5603, 0.9245, 0.2099], ["O", 0.0669, 0.8511, 0.1989], ["Si", 0.8051, 0.3184, 0.9807], ["Si", 0.2453, 0.6056, 0.8335], ["O", 0.9158, 0.6377, 0.9182], ["O", 0.7085, 0.265, 0.3816], ["O", 0.9581, 0.8525, 0.9535], ["O", 0.7591, 0.9477, 0.1355], ["O", 0.5426, 0.0575, 0.4707], ["O", 0.797, 0.5656, 0.2673], ["O", 0.3122, 0.2113, 0.1127], ["O", 0.4837, 0.3063, 0.4682], ["Si", 0.2179, 0.9976, 0.5796], ["Si", 0.3295, 0.5883, 0.577], ["O", 0.204, 0.0296, 0.1601], ["O", 0.1073, 0.806, 0.4014], ["O", 0.2909, 0.8622, 0.2655], ["Si", 0.3639, 0.3618, 0.4528], ["Si", 0.4056, 0.4572, 0.978], ["O", 0.8613, 0.3209, 0.5371], ["Si", 0.2757, 0.1302, 0.2201], ["O", 0.7071, 0.2164, 0.0053], ["O", 0.2889, 0.5797, 0.7084], ["O", 0.8508, 0.1139, 0.4643], ["Si", 0.6072, 0.1427, 0.9401], ["Sc", 0.5278, 0.1894, 0.3644], ["O", 0.0308, 0.4654, 0.5469], ["O", 0.733, 0.9967, 0.7062], ["Sc", 0.4379, 0.8961, 0.3279], ["Si", 0.5782, 0.6668, 0.3022], ["Si", 0.178, 0.0812, 0.8257], ["Si", 0.6811, 0.7474, 0.8052], ["O", 0.9199, 0.2865, 0.9131], ["Si", 0.6637, 0.5121, 0.9273], ["O", 0.6264, 0.7415, 0.6725], ["O", 0.4992, 0.986, 0.7003], ["Si", 0.963, 0.2269, 0.8003], ["Si", 0.8448, 0.9842, 0.4317], ["Si", 0.0179, 0.8729, 0.8314], ["O", 0.4135, 0.4679, 0.1135], ["Si", 0.999, 0.627, 0.8112], ["O", 0.148, 0.9384, 0.864], ["O", 0.6524, 0.1218, 0.2345], ["O", 0.0441, 0.683, 0.5699], ["O", 0.0604, 0.1401, 0.8403], ["O", 0.4739, 0.7399, 0.3252], ["O", 0.9536, 0.9568, 0.3552], ["O", 0.5738, 0.8255, 0.8583], ["O", 0.8607, 0.7066, 0.1118], ["O", 0.6798, 0.6815, 0.3979], ["O", 0.3424, 0.3431, 0.9376], ["O", 0.6334, 0.1665, 0.8062], ["O", 0.1671, 0.8715, 0.5996], ["O", 0.5419, 0.5366, 0.2857], ["Si", 0.8103, 0.6468, 0.3781], ["O", 0.3729, 0.9163, 0.8811], ["O", 0.5329, 0.468, 0.9282], ["Si", 0.1976, 0.8956, 0.1751], ["O", 0.1136, 0.5622, 0.8433], ["O", 0.5471, 0.3267, 0.2252], ["O", 0.1825, 0.1905, 0.2985], ["O", 0.7312, 0.9552, 0.3608], ["O", 0.2311, 0.8465, 0.0507], ["O", 0.9559, 0.9522, 0.7409], ["O", 0.856, 0.5862, 0.4919], ["O", 0.2199, 0.0634, 0.6991], ["O", 0.4167, 0.7868, 0.7085], ["O", 0.6936, 0.1894, 0.5962], ["O", 0.6466, 0.7061, 0.1808], ["O", 0.2736, 0.1316, 0.9064], ["O", 0.2721, 0.2628, 0.4867], ["Si", 0.1653, 0.197, 0.4338], ["Si", 0.8335, 0.9129, 0.6822], ["O", 0.0416, 0.7551, 0.7791], ["O", 0.8273, 0.3503, 0.1098], ["O", 0.5056, 0.8532, 0.519], ["O", 0.15, 0.0712, 0.4889], ["Si", 0.725, 0.1309, 0.7154], ["O", 0.9279, 0.568, 0.7109], ["Si", 0.5073, 0.7478, 0.6115], ["Si", 0.6813, 0.9914, 0.2364], ["Si", 0.0027, 0.8381, 0.3208], ["Sc", 0.6382, 0.8765, 0.0495], ["O", 0.703, 0.547, 0.0548], ["O", 0.6058, 0.0137, 0.9691], ["O", 0.2557, 0.6843, 0.5146], ["O", 0.85, 0.9055, 0.5469], ["Si", 0.9942, 0.3354, 0.5641], ["O", 0.7431, 0.7778, 0.9465], ["O", 0.2455, 0.7377, 0.8609], ["Si", 0.7538, 0.6263, 0.1507], ["Si", 0.4798, 0.9805, 0.5625], ["O", 0.3586, 0.4024, 0.3186]]}, "run_times": ["r²SCAN and HSE06 on the channel's crystal in our DFT code (4 atoms): 11 s on 16 vCPUs (Intel Xeon).", "melt, quench and vibrations of the glass with PET-MAD, 6 runs (115 atoms): 929 to 3,135 s each on 4 vCPUs (AMD EPYC, Intel Xeon).", "r²SCAN relaxation of the glass in our DFT code, 6 runs (115 atoms): 183 to 496 s each on 16 vCPUs (AMD EPYC, Intel Xeon).", "levels of the glass in our DFT code, once with HSE06 and twice with dielectric-dependent PBE0, 6 runs (115 atoms): 244 to 432 s each on 16 vCPUs (AMD EPYC, Intel Xeon).", "melt and quench of the insulator on the channel with PET-MAD, 10 runs (298 atoms): 1,289 to 6,623 s each on 16 vCPUs (AMD EPYC).", "r²SCAN relaxation of the stack in our DFT code, 10 runs (388 atoms): 256 to 1,274 s each on 16 vCPUs (AMD EPYC, Intel Xeon)."]}